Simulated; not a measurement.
{"fragment": "CH3", "formula": "CH3", "covered_by": "PF3*, 3 in the cell, or 3.3 a nm²", "face": "CoAl(110)", "about": "Part of a network of reactions for the thermal atomic layer deposition of CoAl on itself. The slab was cut from the crystal at rev-vdW-DF2's lattice (a = 2.839 Å), and is 6.2 Å thick, with its lowest 50% of atoms held and Al and Co outermost. It's the face that NiAl and RhAl have lowest in rev-vdW-DF2, and its surface energy is 5% above that of CoAl's own lowest, (210), at the middle of the film's range of chemical potentials. In rev-vdW-DF2's tests of this slab with Cl, CO and an adatom, a finer k-mesh than the energies' moved an energy of adsorption by up to 0.02 eV (0.8%), a wider cell (where the site was the same) by 0.006 eV (0.3%), and more held layers by 0.04 eV (1.9%), where the percentages are of those energies' mean size. The clean slab has no moment in rev-vdW-DF2, but r²SCAN+rVV10 has a magnetic state that is 41 meV an atom lower, which isn't used.", "method": "Plane-wave PAW DFT in our DFT code. rev-vdW-DF2 made the structures and vibrations, from starts that learned potentials proposed, and r²SCAN+rVV10, optB88-vdW and RPBE are single points on those structures. optB88-vdW is close kin to rev-vdW-DF2, so their agreement shows little. RPBE has no dispersion, so it binds large fragments too weakly, to the slab and to each other. A star marks what is adsorbed. Energies are electronic, with no zero-point energy unless they say so. PET-MAD ran with D3 dispersion. The slab is Al32Co32, with its lowest 32 atoms held, in a cell of 0.91 nm² by 22.5 Å, with a dipole correction. Its k-mesh is 2×2 shifted for structures and 3×3 shifted for energies, which are extrapolated from a Gaussian smearing of 0.2 eV. Each energy had a search for lower electronic states. rev-vdW-DF2's also tested for a magnet, and the other methods have spin only where it found one. In a bond or a structure the slab's atoms are marked (s) and the layer's (l), and z is from the slab's highest atom under the layer alone. Atoms count as bonded within 1.22 times the sum of their covalent radii plus 0.1 Å, and hollows of different stacking aren't told apart. Wavenumbers are with the slab held still, so by the reduced mass the stretch of a bond to one of its atoms is too low, by up to about half where that atom is much the lighter. The layer is held still too, so the stretch of a heavy atom's bond to one of its light atoms can be several times too low. The layer's copies are spectators, and whatever the equation names is added to them. Every structure has that same count, which stay whole on the slab but are arranged anew, and its energy is taken against the layer alone, as its own search arranged it, which needn't be the lowest way. What is added can squeeze the spectators into the rest of a small cell, which can cost more than on a wide face at this coverage. Only a metal atom that is added, bare or in a complex, may bond to spectators, and not if one of its ligands is their like. Any other bond to one counts as another species, and so as another step. Whether such a layer would form, or last at a process's temperature, isn't tested here.", "the_layer_alone_in_rev-vdW-DF2": {"copies_by_their_bonds": {"P to 1 Co": 3}}, "known_errors": ["Against 9 binding energies of H, O and small molecules on Ru, Rh and Ir, derived from measurements, the mean absolute error was 0.33 eV (29% of the mean size) in rev-vdW-DF2, 0.49 (43%) in r²SCAN+rVV10, 0.33 (29%) in optB88-vdW and 0.29 (25%) in RPBE. In rev-vdW-DF2, all of them were too strong. RPBE's error is mostly that of NH₃ and two alkanes, which it binds too weakly or not at all. In rev-vdW-DF2, 7 differences between them of over 0.2 eV (0.61 on average) were 25% off, and 100% had the right sign. So rev-vdW-DF2 missed our pass mark (0.2 eV and 25%, with differences under 50% off and 85% right in sign). Trends between faces are barely tested. No measured case had a halogen, a precursor or a large ligand, or was on Mo or a compound.", "That check is of clean faces. Among spectators only two values were checked, water's binding among O on Ru and CO's barrier to burning among O on Rh (with 0.44 of a layer, against the measured 0.5), and the mean absolute error was 0.18 eV (20% of the mean size) in rev-vdW-DF2, 0.33 (37%) in r²SCAN+rVV10, 0.18 (21%) in optB88-vdW and 0.27 (30%) in RPBE. These are too few for a pass.", "A lower arrangement may exist. A fragment that is no step's reactant has seldom had such a start.", "Of 161 random states and tops on covered faces, a search twice as long from another seed found one lower by over 0.1 eV for 29 (18%), by 1.12 eV at most, and only a higher one for 25. It found one for 1 of the 2 that had none.", "In 14 random cases with no spin in the narrower cells, VASP's r²SCAN+rVV10 gave the saddles' heights over their two ends within 0.008 eV of this program's on average (1.0% of their mean size), and 0.04 eV at worst."], "search": "The learned potential PET-MAD relaxed 72 starts, and then 32 changes to the lowest. Another learned potential relaxed the lowest again. DFT relaxed 5 of the proposed structures.", "reaction": "CH3(g) → CH3*", "its_energy_eV": {"covered": {"rev-vdW-DF2": -2.37, "r²SCAN+rVV10": -2.37, "optB88-vdW": -2.26, "RPBE": -1.66, "range": "0.71 eV, 33% of their mean size (0.11 eV without RPBE)", "signs": "agree"}, "clean": {"rev-vdW-DF2": -2.3, "r²SCAN+rVV10": -2.32, "optB88-vdW": -2.18, "RPBE": -1.69}}, "rise_from_the_clean_face_eV": {"rev-vdW-DF2": -0.07, "r²SCAN+rVV10": -0.05, "optB88-vdW": -0.09, "RPBE": 0.03, "range": "0.12 eV, of values near zero (0.04 eV without RPBE)", "signs": "too near zero to tell"}, "in_rev-vdW-DF2": {"bonded": "C to 1 Al and 2 Co", "bonded_on_the_clean_face": "C to 1 Al and 2 Co", "bonds_to_the_slab_Å": {"C1–Co(s)": [2.17, 2.19], "C1–Al(s)": [2.18]}, "own_bonds_Å": {"C1–H2": 1.12, "C1–H3": 1.12, "C1–H4": 1.11}, "bader_charge_e": -0.54, "bader_charges_e": {"C1": -0.67, "H2": 0.05, "H3": 0.04, "H4": 0.04}, "work_function_eV": {"the_layer_alone": 5.49, "with_it": 5.26}, "wavenumbers_cm-1": "221 267 318 349 525 570 1180 1298 1342 2729 2760 2912", "to_the_nearest_spectators_Å": ["H2–F(l) 2.49", "H4–P(l) 3.01", "H2–F(l) 3.28"], "structure_Å": "C1 0.00 0.00 1.52; H2 -0.99 -0.40 1.85; H3 0.03 1.06 1.88; H4 0.75 -0.52 2.14; Al(s) 1.24 -0.86 -0.05; Co(s) -1.23 -0.74 -0.13; Co(s) 0.30 1.42 -0.10; F(l) -2.23 -2.26 2.97; P(l) 1.97 -3.27 2.02; F(l) -4.10 0.07 2.80"}, "run_times": ["a search for a fragment's layers with the learned potential PET-MAD (96 atoms): 2,030 s on 16 vCPUs (AMD EPYC).", "anneals by molecular dynamics, and relaxations with a learned potential, and not DFT (76 atoms): 91 s on one shared H100.", "relaxations with a learned potential, and not DFT, 2 runs (76 to 80 atoms): 1 s each on one shared H100.", "rev-vdW-DF2 relaxation of a slab in our DFT code, 10 runs (76 to 80 atoms): 34 to 203 s each on 16 vCPUs (AMD EPYC, Intel Xeon).", "rev-vdW-DF2 single point on a slab in our DFT code, with a search for lower electronic states, 3 runs (76 to 80 atoms): 18 to 1,226 s each on 16 vCPUs (AMD EPYC, Intel Xeon).", "a search for a fragment's poses with the learned potential PET-MAD (68 atoms): 111 s on 16 vCPUs (AMD EPYC).", "a search for a fragment's poses among spectators with the learned potential PET-MAD (80 atoms): 207 s on 16 vCPUs (AMD EPYC).", "r²SCAN+rVV10 single point on a slab in our DFT code, with a search for lower electronic states, 2 runs (76 to 80 atoms): 106 to 135 s each on 16 vCPUs (AMD EPYC).", "optB88-vdW single point on a slab in our DFT code, with a search for lower electronic states, 2 runs (76 to 80 atoms): 38 to 42 s each on 16 vCPUs (AMD EPYC).", "RPBE single point on a slab in our DFT code, with a search for lower electronic states, 2 runs (76 to 80 atoms): 21 to 35 s each on 16 vCPUs (AMD EPYC, Intel Xeon).", "rev-vdW-DF2 force constants of an adsorbate by finite differences in our DFT code (80 atoms): 218 s on 16 vCPUs (AMD EPYC)."]}